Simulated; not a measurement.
{"material": "amorphous Ge₅Te₆₂Se₃₃", "nominal_atomic_percent": {"Ge": 5.0, "Se": 33.0, "Te": 62.0}, "how_its_cells_were_made": "A learned potential (a NEP) cooled 6 melts of about 100 atoms (starting temperature 1200 K) at 0.7 K/ps, under 0.3 GPa, and another, PET-MAD, annealed them. VASP, in r²SCAN+rVV10 without spin, then relaxed each glass's atoms and volume at 0 K. The melts were cooled under a load, which was chosen to bring six trial glasses near their measured densities. So fast a quench leaves more disorder than a real glass has, and the composition may really crystallise or unmix.", "cell": "Number 2 of 6. One cell's values scatter about the glass's.", "atoms_in_the_cell": {"Ge": 5, "Se": 33, "Te": 62}, "structure": {"method": "A learned potential's quench, last relaxed in r²SCAN+rVV10 by our DFT code.", "cubic_cell_side_angstrom": 15.099, "positions_angstrom": {"Ge": [[1.41, 7.93, 12.22], [5.02, 6.95, 12.21], [1.54, 11.22, 10.42], [5.68, 6.81, 0.75], [9.56, 7.82, 1.03]], "Se": [[11.0, 12.62, 13.52], [7.4, 8.33, 0.02], [3.58, 7.9, 1.14], [3.79, 5.8, 10.55], [4.91, 11.29, 5.3], [14.73, 8.02, 13.8], [11.43, 14.33, 3.79], [14.96, 12.49, 9.31], [3.04, 8.0, 7.21], [10.82, 7.16, 6.78], [1.7, 5.61, 11.69], [9.39, 2.91, 13.58], [7.46, 4.73, 6.66], [9.43, 7.99, 3.34], [11.94, 13.8, 7.57], [5.5, 11.56, 13.56], [9.05, 15.01, 1.06], [1.24, 2.19, 13.45], [3.59, 11.6, 9.2], [10.86, 9.44, 14.97], [10.72, 5.82, 0.41], [12.67, 5.58, 4.14], [5.26, 5.36, 13.96], [11.73, 9.08, 5.77], [14.97, 6.4, 4.19], [12.83, 2.59, 13.48], [6.98, 7.92, 11.2], [0.65, 14.56, 5.21], [2.22, 13.67, 6.75], [0.76, 8.99, 10.18], [14.95, 13.92, 12.66], [6.41, 5.48, 2.58], [5.46, 0.98, 2.07]], "Te": [[8.63, 1.8, 9.12], [5.03, 0.33, 12.52], [8.81, 11.58, 5.0], [9.6, 0.27, 13.67], [11.32, 10.45, 9.6], [13.7, 5.91, 12.68], [2.1, 0.97, 3.62], [4.0, 4.8, 3.54], [13.25, 9.93, 7.64], [8.25, 14.84, 6.8], [2.35, 10.62, 3.93], [2.87, 2.14, 8.89], [10.39, 2.73, 5.8], [3.32, 14.9, 10.43], [12.88, 6.45, 1.66], [12.53, 6.97, 10.42], [8.99, 6.96, 12.45], [9.88, 11.72, 0.59], [3.6, 2.81, 1.39], [9.44, 2.5, 2.23], [7.75, 3.59, 0.32], [6.09, 3.64, 8.54], [8.89, 8.14, 8.16], [3.3, 7.68, 3.67], [12.54, 2.62, 10.92], [6.77, 13.33, 15.04], [10.82, 0.5, 10.49], [1.9, 12.32, 12.8], [14.88, 5.85, 8.52], [6.01, 14.18, 8.3], [1.02, 4.12, 4.55], [0.49, 10.91, 0.36], [6.83, 7.24, 6.53], [1.3, 9.67, 6.54], [12.66, 12.71, 5.39], [9.66, 4.8, 4.02], [7.25, 11.53, 11.71], [4.46, 13.96, 5.51], [7.79, 10.19, 2.88], [3.6, 9.0, 13.05], [0.22, 1.91, 9.99], [13.36, 12.29, 11.33], [7.51, 3.72, 11.02], [10.06, 5.31, 10.53], [9.83, 12.56, 8.3], [14.17, 3.21, 1.62], [4.65, 9.34, 8.93], [15.02, 0.58, 1.84], [2.94, 0.53, 14.51], [12.43, 1.52, 4.29], [6.89, 10.59, 6.82], [12.89, 4.36, 7.33], [4.25, 1.91, 5.85], [14.11, 1.79, 7.53], [12.43, 15.1, 13.92], [3.12, 11.68, 1.17], [1.05, 4.22, 14.95], [2.08, 4.83, 7.07], [7.43, 14.17, 10.81], [14.85, 10.18, 2.97], [6.53, 1.89, 4.14], [5.86, 12.58, 2.45]]}}, "density": {"method": "The volume that VASP's r²SCAN+rVV10 gave after the learned potential's quench.", "known_error": "It was about 4% under the measured density in 32 chalcogenide glasses and films.", "g_per_cm3": 5.25}, "thermal_conductivity": {"method": "Calculated by the harmonic theory of Allen and Feldman, in r²SCAN+rVV10 without spin, by our plane-wave PAW DFT code. That relaxed the cell's atoms again at its volume, to 0.003 eV/Å, and found its force constants by perturbation theory, at 300 eV and Γ. They were interpolated to 4×4×4 wavevectors. The long-ranged forces of the Born charges are left out in this cell, where the filled and empty levels at that k-point, which may be a defect's, lie within 0.5 eV, and the levels there are smeared by 0.05 eV. A mode's diffusivity sums its couplings to the others by the heat flux, and we gave that sum's delta function a Gaussian's standard deviation of 0.28 meV, which is four spacings of the lower half of the modes. The modes have Bose–Einstein statistics, and the structure is frozen at every temperature. Anharmonicity, the long free paths of sound waves, any electrons' heat and a film's interfaces are left out.", "known_error": "It usually reads low, and it failed its check on changes. For about 35 chalcogenide glasses and films at room temperature, it gave a median of about 0.75 of the measured value, and 0.6 to 1.15 for eight in ten. Most bulk selenides read about 0.7, as did Ge₂Sb₂Te₅, the best-measured film, while one laboratory's films and two Te-rich glasses mostly read high. It followed the changes among bulk Ge–Ga–Se glasses, but among like tellurides it did worse than assuming none. Other temperatures are unchecked, and many such glasses soften or crystallise below 600 K.", "at_300_k_w_per_m_k": 0.137, "along_x_y_and_z_at_300_k_w_per_m_k": [0.142, 0.128, 0.14], "by_temperature_w_per_m_k": {"100 K": 0.13, "150 K": 0.134, "200 K": 0.136, "250 K": 0.136, "300 K": 0.137, "400 K": 0.137, "500 K": 0.137, "600 K": 0.137}}, "run_times": ["r²SCAN+rVV10 relaxation, perturbation theory and Allen–Feldman sums in our DFT code (100 atoms): 3,785 s on 16 vCPUs (AMD EPYC)."]}